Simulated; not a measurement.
{"formula": "Fe3CoB4", "space_group": "Pm", "property": "surface energy and work function", "of": {"face": "(1 0 0)", "terminations": ["FeB, with FeB at 0.96 Å and FeB at 2.02 Å beneath it as cut", "CoB, with FeB at 0.96 Å beneath it as cut"]}, "method": {"name": "r²SCAN on a slab", "program": "dft", "known_error": "In our r²SCAN tests on four faces of Fe and Ni, work functions were 0.25 to 1.0 eV too low, and Fe's mean surface energy matched measurement; other magnets' are untested."}, "notes": ["Those differ slightly, which adds to the error of any difference between the runs, and can by itself fail a check.", "The slab was started in the crystal's magnetic order, and no other was tried at the face.", "The surface stress is rough: in our test on one face of a metal, it went from 0.8 to 1.9 N/m with the mesh and the thickness.", "The moments are sizes, for each element's outermost atoms, however deep those lie. Each is within a sphere whose radius is about 0.4 of its atom's shortest bond, so a change in that bond at the face changes the value by that alone.", "The cut breaks 31.5 Fe–B (2.13 to 2.20 Å), 18.9 Co–B (2.09 to 2.10 Å), 18.9 Fe–Co (2.63 to 2.84 Å) and 12.6 Fe–Fe (2.61 Å) bonds per nm², for the two new faces together.", "The slab's two sides differ, so its energy and stress are their means, and any pair of numbers is in the order of the terminations.", "The slab is bare and stoichiometric. A learned potential (PET-OMat) chose its cut and starting positions, from which r²SCAN relaxed it, with its middle held. A reconstruction may have been missed, and no other thickness was tried.", "The remaining notes are on the crystal's structure and ground state.", "r²SCAN puts the magnetic metals Cr, Fe and Co too low in energy beside many of their compounds, so one that has been made can seem unstable, most of all where that element is among its competing phases.", "r²SCAN can give a metal moments that are too large, or that the real one lacks, and can choose the wrong order."], "values": {"mean_surface_energy_J_per_m2": 2.59, "work_function_eV": [4.65, 4.77], "mean_tensile_surface_stress_averaged_over_directions_N_per_m": 2.4, "outer_atoms_move_out_from_slab_middle_A": [{"B": 0.01, "Fe": -0.04}, {"Co": -0.11, "B": 0.01}], "moment_within_spheres_of_topmost_atoms_μB": [{"Fe": 2.6}, {"Fe": 2.14}], "their_moment_within_spheres_in_the_crystal_μB": [{"Fe": 2.12}, {"Fe": 1.92}]}, "structure": {"cell": {"a": 4.012, "b": 2.949, "c": 5.389, "beta": 90.88}, "sites": [["Fe", "1a", 0, 0, 0], ["Fe", "1a", 0.2509, 0, 0.5112], ["Fe", "1b", 0.4905, 0.5, 0.8672], ["Co", "1b", 0.751, 0.5, 0.3609], ["B", "1a", 0.498, 0, 0.1586], ["B", "1a", 0.7544, 0, 0.6405], ["B", "1b", 0.2572, 0.5, 0.2259], ["B", "1b", 0.9825, 0.5, 0.715]], "relaxed_in": "r²SCAN", "starting_structure": "a calculated one from the Open Quantum Materials Database", "slab": {"atoms": 48, "thickness_A": 12.0, "surface_cell": {"a": 2.95, "b": 10.78, "gamma": 90.0}}}, "ground_state": {"method": "r²SCAN", "program": "dft", "energy_above_hull_meV_per_atom": 30, "magnetic_order": "antiferromagnetic"}, "notes_on_the_results": {"notes": ["Another cut of this face gives 2.66 J/m², as the mean of its two sides."]}, "run_times": {"this_property": ["The learned potential PET-OMat, first guess at the structure, which DFT may not use (16 atoms): 9 s on 4 vCPUs (AMD EPYC).", "The learned potential PET-OMat, screening and relaxations of candidate slabs, 4 runs: from 39 s (at most 96 atoms, 1 face) to 3.1 min (at most 96 atoms, 14 faces) on 16 vCPUs, summing to 5.4 min.", "r²SCAN relaxation in a fixed cell (96 atoms, 27 k-points, spin-polarised, cell with vacuum, 5 steps): 5.9 min on 16 vCPUs (AMD EPYC).", "r²SCAN single point (96 atoms, 56 k-points, spin-polarised, cell with vacuum): 46 min on 32 vCPUs (AMD EPYC).", "r²SCAN single point (16 atoms, 1,848 k-points, spin-polarised): 11 s on one H100 GPU.", "r²SCAN relaxation in a fixed cell, 3 runs (spin-polarised, cell with vacuum): from 39 s (16 atoms, 117 k-points, 5 steps) to 3.1 min (48 atoms, 52 k-points, 6 steps) on 16 vCPUs (AMD EPYC), summing to 5.9 min.", "r²SCAN single point, 5 runs (spin-polarised): from 40 s (16 atoms, 266 k-points, cell with vacuum) to 3.0 min (48 atoms, 114 k-points, cell with vacuum) on 16 vCPUs (AMD EPYC), summing to 7.6 min.", "Together these used 31 vCPU-hours and 11 s of an H100.", "These runs were for 4 cuts of its faces together."]}}